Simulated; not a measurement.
{"formula": "Ca3AuSb2", "space_group": "Pnma", "property": "magnetic ground state among collinear orders", "method": {"name": "r²SCAN+rVV10", "program": "dft", "known_error": "On metals with no moment on V to Ni or in an f shell in our tests, it told rightly whether a magnet has a net moment or is an antiferromagnet in 4 of 7, gave moments to 7 of 18 that have no magnetic order, and made weak magnets' moments several times too large. Its competing phases and elements may have used any of our builds. Put on one zero, their energies agreed within 0.13 meV per atom in nine of ten, but about one magnetic run in fifty ended in another state."}, "notes": ["The moments are spins alone, and a site's is that within a sphere whose radius is about 0.4 of its atom's shortest bond.", "A label such as Ca1 counts that element's sites, in the structure's order.", "The values with spin–orbit coupling rest on a further run, with no atom moved and the spins started along c. All the others leave it out.", "The polarisation is averaged over about 0.1 eV."], "caution": "Some of these results are doubtful; see the notes after them.", "structure": {"cell": {"a": 12.209, "b": 4.559, "c": 12.196}, "sites": [["Ca", "4c", 0.0558, 0.25, 0.1236], ["Ca", "4c", 0.221, 0.25, 0.7963], ["Ca", "4c", 0.374, 0.25, 0.0528], ["Au", "4c", 0.1309, 0.25, 0.3635], ["Sb", "4c", 0.3136, 0.25, 0.4983], ["Sb", "4c", 0.4905, 0.25, 0.8126]], "relaxed_in": "r²SCAN+rVV10", "starting_structure": "a calculated one from the Alexandria database"}, "values": {"magnetic_order": "ferromagnetic", "kind_of_order_is_decided_in_this_method": false, "net_moment_μB_per_formula_unit": 0.89, "magnetisation_T": 0.061, "site_moments_μB": {"Ca1": 0.05, "Ca2": 0.08, "Ca3": 0.08, "Au": 0.03}, "spin_polarisation_at_fermi_level_percent": 12, "with_spin_orbit": {"net_spin_moment_μB_per_formula_unit": 0.86}, "without_it_on_the_same_k_points": {"net_spin_moment_μB_per_formula_unit": 0.87}, "list_of_orders": [{"order": "parallel spins", "energy_meV_per_magnetic_atom": 0}, {"order": "no moments", "energy_meV_per_magnetic_atom": 18.2}]}, "ground_state": {"method": "r²SCAN+rVV10", "program": "dft", "energy_above_hull_meV_per_atom": 70}, "notes_on_the_results": {"notes": ["By their coarse meshes of k-points, the list's energies can be several meV off.", "The magnetic order is undecided, since a rougher run with opposed spins, which are slight within the atomic spheres, ended near or below parallel spins and wasn't followed up. The values are for the lowest of the other states. DFT often gives a metal weak moments that the real one lacks, so this one's may not be real.", "No state is clearly lower than this one, of those found from eight collinear starts. The list's distances and energies, per Ca, are from rougher runs with fewer k-points, on the structure relaxed from parallel spins. With the two compared states relaxed and with the full k-points, the best other state lies 15.5 meV per Ca higher. Most of the moment lies outside the spheres of the atoms that count as magnetic, so these energies aren't couplings between those atoms' spins. One rougher run, whose opposed spins are slight within the atomic spheres, ended 1.9 meV per Ca below parallel spins, and isn't counted among the other states. So parallel spins may lead by less or not at all.", "It isn't a half-metal: the minority spin has a gap of 0.54 eV, but the Fermi level lies 0.17 eV above it."]}}